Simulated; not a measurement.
{"formula": "Rb3Li2ZnF9", "space_group": "P-3m1", "property": "plasma frequency and Fermi velocity", "method": {"name": "r²SCAN", "program": "The DFT code and BoltzTraP2 26.3.1", "known_error": "In our tests on 28 metals, its plasma frequencies missed the measured ones by 13% in the median and were mostly too high, most of all in the magnets Fe and FeSn, at 1.7 and 2.6 times the measured."}, "notes": ["BoltzTraP2 interpolated the bands from 306 irreducible k-points. The sums over the Fermi surface are at 300 K, without spin–orbit coupling. The plasma frequency is Drude's, unscreened. All electrons are taken to have one mean free path λ, which isn't calculated. Correlations that make electrons heavier are left out.", "These are the figures of the magnetic order that is given, and can change much with that order.", "The remaining notes are on the crystal's structure and ground state.", "Without a U, r²SCAN can turn an insulating oxide or halide with moments into a metal.", "r²SCAN can give a metal moments that are too large, or that the real one lacks, and can choose the wrong order."], "caution": "The crystal's structure or ground state is in some doubt; see the notes after the results.", "structure": {"cell": {"a": 5.844, "c": 7.181}, "sites": [["Rb", "1a", 0, 0, 0], ["Rb", "2d", "1/3", "2/3", 0.327], ["Li", "2d", "1/3", "2/3", 0.8854], ["Zn", "1b", 0, 0, 0.5], ["F", "3e", 0.5, 0, 0], ["F", "6i", 0.1539, 0.8461, 0.6529]], "relaxed_in": "r²SCAN", "starting_structure": "a calculated one from the Alexandria database"}, "values": {"plasma_frequency_eV": 0.61, "rms_fermi_velocity_1e5_m_per_s": 0.64, "resistivity_times_mean_free_path_1e-16_ohm_m2": 93.4, "lowest_plasma_frequency_eV": 0.52, "highest_plasma_frequency_eV": 0.65, "resistivity_times_mean_free_path_along_best_axis_1e-16_ohm_m2": 82.1, "resistivity_times_mean_free_path_along_worst_axis_1e-16_ohm_m2": 129, "spin_polarisation_of_current_percent": -100}, "ground_state": {"method": "r²SCAN", "program": "dft", "energy_above_hull_meV_per_atom": 36, "magnetic_order": "ferromagnetic"}, "notes_on_the_results": {"notes": ["The plasma frequency is 0.65 eV in the ab plane and 0.52 along c, with a root mean square of 0.61.", "The resistivity times λ is 82.1 × 10⁻¹⁶ Ω m² in the ab plane and 129 along c, with a harmonic mean of 93.4.", "The mean plasma frequency is 0.00 eV for the majority spin and 0.61 eV for the minority spin, which add in squares. In these sums the two spins have 0.00 and 0.48 states per eV and atom. With one relaxation time, the current's spin polarisation is 100%, in favour of the minority spin.", "The remaining notes are on the crystal's structure and ground state.", "The Zn ions lie on a symmetry axis and, by a rough count from the net moment, may have their d level partly filled. Uniform strains that split it led to no clearly lower state, but no run started from a Jahn–Teller distortion that alternates from ion to ion. So r²SCAN could have missed a gap that needs such a distortion, or an order of the orbitals or charges.", "The ground state's Fermi level lies about 0.3 eV below a gap of about 7.4 eV, with 2 holes between them for every 15 atoms."]}, "run_times": {"this_property": ["r²SCAN single point with band energies, 5 runs (15 atoms, 576 k-points, spin-polarised): from 21 s (bands at 306 k-points) to 39 s (bands at 320 k-points) on 16 vCPUs (Intel Xeon), summing to 2.6 min.", "BoltzTraP2, band interpolation and Boltzmann transport, 3 runs (15 atoms, 11 bands): from 4 s (55 irreducible k-points) to 7 s (306 irreducible k-points) on 4 vCPUs (AMD EPYC), summing to 15 s.", "Together these used 43 vCPU-minutes."]}}